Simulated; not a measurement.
{"formula": "Ti5Bi", "space_group": "P-62m", "property": "electric field gradients and quadrupole couplings", "method": {"name": "r²SCAN", "program": "dft", "known_error": "In our tests on 74 crystals, none a known magnet or with a U, 83 quadrupole couplings lay typically 10% from the measured ones, but small ones can be far off, and in four salts with nearly degenerate d orbitals Fe's Mössbauer splittings were mostly 1.6 to 3 times too large."}, "notes": ["The gradients are for atoms at rest. Vzz is the tensor's principal value of largest size. A coupling is the size of eQVzz/h, for the isotope's tabulated quadrupole moment Q (Stone, IAEA, INDC(NDS)-0833, 2021, and for Bi arXiv:2503.19488). A site's number counts its element's sites in the structure's order. The gradients are calculated with harder PAW data than usual, which can change the gradients at elements other than Bi by about a tenth.", "Spin–orbit coupling is left out, which can move the gradients at and beside Bi. In our tests it moved some heavy elements' by next to nothing, and Bi's in Bi₂Se₃ by over half.", "The gradients are those of the magnetic state, whose order, uneven filling of the orbitals or slight distortion can give a site a gradient or an asymmetry that the structure's symmetry forbids. Where it makes a site's atoms differ, the largest is given. An NQR line leaves out the hyperfine field of that order, which would split it."], "caution": "Some of these results are doubtful; see the notes after them.", "values": {"sites": {"Ti1": {"Vzz_1e21_V_per_m2": -1.31, "asymmetry": 0.0, "isotope": "49Ti", "quadrupole_coupling_size_MHz": 7.84, "highest_NQR_line_MHz": 1.68}, "Ti2": {"Vzz_1e21_V_per_m2": -2.0, "asymmetry": 0.27, "isotope": "49Ti", "quadrupole_coupling_size_MHz": 11.9, "highest_NQR_line_MHz": 2.54}, "Bi": {"Vzz_1e21_V_per_m2": -10.1, "asymmetry": 0.0, "Vzz_axis": "along c", "isotope": "209Bi", "quadrupole_coupling_size_MHz": 103, "highest_NQR_line_MHz": 17.2}}}, "structure": {"cell": {"a": 5.116, "c": 4.863}, "sites": [["Ti", "2c", "1/3", "2/3", 0], ["Ti", "3g", 0.3241, 0, 0.5], ["Bi", "1a", 0, 0, 0]], "relaxed_in": "r²SCAN", "starting_structure": "a calculated one from the Open Quantum Materials Database"}, "ground_state": {"method": "r²SCAN", "program": "dft", "energy_above_hull_meV_per_atom": 109, "magnetic_order": "ferrimagnetic"}, "notes_on_the_results": {"notes": ["By Löwdin's projections, Bi's p orbital along the axis of Vzz holds 1.31 electrons, and the two across it 1.27 each on average. These counts move charge from anions to cations, so they compare only between sites with like neighbours, and to about 0.03 electron. In our tests an imbalance of under 0.2 electron followed the gradient poorly.", "At Ti1 and Ti2, a coarser mesh of k-points may change the gradient by up to a quarter, or by 0.04 × 10²¹ V/m² where it is small.", "The remaining notes are on the crystal's structure and ground state.", "Another structure of this formula, one from Alexandria in space group Cmmm, lies 89 meV per atom below the crystal.", "DFT often gives a metal weak moments that the real one lacks, so this one's may not be real."]}, "run_times": {"this_property": ["r²SCAN single point with electric field gradients (6 atoms, 4,352 k-points, spin-polarised, 800 eV cutoff): 51 s on 16 vCPUs (AMD EPYC).", "r²SCAN single point with electric field gradients (6 atoms, 1,911 k-points, spin-polarised, 800 eV cutoff): 3.0 min on 4 vCPUs (Intel Xeon).", "r²SCAN single point (6 atoms, 10×10×10 k-mesh, spin-polarised): 1.9 min on 4 vCPUs (Intel Xeon).", "Together these used 33 vCPU-minutes."]}}